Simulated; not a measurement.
{"formula": "CeAcPa2O8", "space_group": "I-4m2", "property": "orbital make-up of the electronic states", "method": {"name": "r²SCAN, with Löwdin's projections of the states", "program": "our DFT code", "known_error": "In our tests on 61 crystals, our DFT code and VASP agreed within 0.05 eV on a centre and 1 point on a share nine times in ten, but another choice of orbitals often changes a share by 10 to 60% of itself, and typically moves a centre by 0.1 eV, or by 0.3 for an early metal's d and 0.7 for a metal's p."}, "notes": ["Our DFT code projects the states on free atoms' orbitals, made orthogonal by Löwdin's method, and our own script averages over energy, so counts and shares are approximate.", "A shell's centre is the mean energy of the middle 80% of its filled states, over all its element's atoms, and its marks are the means around their 10% and 90% points. Its count includes its share of the bonds, so a formally empty shell has one too.", "What a shell has below the lowest energy that is counted, as in the 2s bands of N, O and F, is left out, so its count can be short.", "Energies are from the valence-band top, and states are counted down to −12 eV. A shell may have gaps between its marks, so its centre is a mean and needn't be a level. Weight in a distant band can pull a mark far out, and the centre too.", "In reality the 5f states of Pa are much changed by spin–orbit coupling and by correlation, which are left out, so their figures are only a rough guide.", "The shares of the highest filled and the lowest empty state are means over any states that are degenerate with them. Those within 0.3 eV can differ, since a flatter band nearby can outweigh that state.", "The rest of the states lies in shells that aren't named, such as most elements' outer s, or in no orbital, as between the atoms. Most metals' empty p shells aren't projected on, so their neighbours' counts and shares take in part of that weight.", "The d shells of Ce, Ac and Pa are wide enough to take in part of the neighbours' states, so their weight in the filled states can be too high.", "The f shell of Ac is empty in the free atom, so its count is mixed in from other states, and its weight in the filled states depends much on the projection.", "These states are calculated without spin–orbit coupling, which would split Ce 4f.", "The remaining notes are on the crystal's structure and ground state.", "Few compounds of Pa have been made, so a missing competing phase is likelier than usual.", "r²SCAN leaves the 4f electron of trivalent Ce at the Fermi level, which can make an insulator a metal. A partly filled 4f shell has several states in r²SCAN, and a calculation can end in one that is up to 0.1 eV per atom above the lowest.", "Beside the open 4f shell of trivalent Ce, Eu or Yb, the gap in r²SCAN usually opens at the 4f levels, and was 4 to 8 times too narrow in our tests on five oxides.", "r²SCAN can choose the wrong magnetic order, or give one to a crystal that really has none."], "caution": "The crystal's structure or ground state is in some doubt; see the notes after the results.", "values": {"filled_shells": {"Ce 5d": {"electrons_per_atom": 1.1, "centre_eV": -5.51, "lower_mark_eV": -6.8, "upper_mark_eV": -4.0}, "Ce 4f": {"electrons_per_atom": 1.1, "centre_eV": -0.86, "lower_mark_eV": -4.5, "upper_mark_eV": 0.0}, "Ac 6d": {"electrons_per_atom": 1.1, "centre_eV": -5.47, "lower_mark_eV": -6.7, "upper_mark_eV": -4.0}, "Ac 5f": {"electrons_per_atom": 0.5, "centre_eV": -4.59, "lower_mark_eV": -6.3, "upper_mark_eV": -3.5}, "Pa 6d": {"electrons_per_atom": 1.5, "centre_eV": -6.09, "lower_mark_eV": -6.9, "upper_mark_eV": -4.7}, "Pa 5f": {"electrons_per_atom": 1.5, "centre_eV": -4.54, "lower_mark_eV": -5.9, "upper_mark_eV": -3.1}, "O 2p": {"electrons_per_atom": 4.6, "centre_eV": -4.89, "lower_mark_eV": -6.5, "upper_mark_eV": -3.6}}, "shares_within_0.3_eV_of_the_valence_band_top_percent": {"Ce 4f": 84, "Pa 5f": 13, "O 2p": 1, "Ac 6d": 1, "Pa 6d": 1}, "shares_within_0.3_eV_of_the_conduction_band_bottom_percent": {"Pa 5f": 85, "Ce 4f": 5, "O 2p": 3, "Ce 5d": 2, "Ac 6d": 2, "Pa 6d": 1, "Ac 5f": 1, "the rest": 1}, "shares_of_the_highest_filled_state_percent": {"Ce 4f": 94, "Pa 5f": 2, "O 2p": 2, "Pa 6d": 1}, "shares_of_the_lowest_empty_state_percent": {"Pa 5f": 58, "Ce 4f": 31, "Ce 5d": 3, "O 2p": 3, "Ac 6d": 2, "Pa 6d": 1, "Ac 5f": 1, "the rest": 1}, "other_spins_edge_below_the_valence_band_top_eV": 3.03, "other_spins_edge_above_the_conduction_band_bottom_eV": 0.01, "top_and_bottom_have_opposite_spins": false}, "structure": {"cell": {"a": 5.593, "c": 10.941}, "sites": [["Ce", "2a", 0, 0, 0], ["Ac", "2c", 0, 0.5, 0.25], ["Pa", "2b", 0, 0, 0.5], ["Pa", "2d", 0, 0.5, 0.75], ["O", "16j", 0.225, 0.2553, 0.6228]], "relaxed_in": "r²SCAN", "starting_structure": "a calculated one from the Alexandria database"}, "ground_state": {"method": "r²SCAN", "program": "our DFT code", "energy_above_hull_meV_per_atom": 48, "magnetic_order": "ferromagnetic"}, "notes_on_the_results": {"notes": ["The remaining notes are on the crystal's structure and ground state.", "A distortion to a lower symmetry strains the crystal by up to 0.5% and shifts atoms by up to 0.04 Å, which is averaged out in the structure that is given."]}, "run_times": {"this_property": ["Our DFT code, r²SCAN single point with density of states (12 atoms, 6×6×6 k-mesh, 11×11×11 k-mesh for the density of states, spin-polarised): 1.8 min on 16 vCPUs (Intel Xeon)."]}}